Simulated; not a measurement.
{"formula": "RbZn2(SeO3)2(OH)", "space_group": "P-1", "property": "relaxed structure and formation energy", "method": {"name": "r²SCAN", "program": "dft", "known_error": "On oxides and halides in our tests, it missed measured formation enthalpies by 0.07 eV per atom and volumes by 1% on average. Its competing phases and elements may have used any of our builds. Put on one zero, their energies agreed within 0.13 meV per atom in nine of ten, but about one magnetic run in fifty ended in another state."}, "notes": ["A learned potential took the relaxation's first steps, and DFT finished it. No distortion of lower symmetry was looked for, except any that an order of spins or orbitals brings, so the crystal may be unstable against one.", "The hull is built from a list of measured and predicted phases of these elements, in the same method. Most of those were relaxed by a learned potential and then loosely by DFT, which in a few left the potential's cell as it was.", "A label such as Zn1 counts that element's sites, in the structure's order.", "Our list of phases has no other structure of this formula, so none was compared.", "The gap in r²SCAN is typically 20 to 30% too narrow, by our tests."], "values": {"formation_energy_eV_per_atom": -1.329, "energy_above_hull_meV_per_atom": 0, "cohesive_energy_eV_per_atom": 3.71, "band_gap_eV": 4.73, "gap_is_direct": false, "least_direct_gap_eV": 4.84, "density_g_per_cm3": 4.1, "volume_Å3_per_atom": 15.16, "magnetic_order": "none", "dimensions_of_bonding": 3, "is_polar": false, "nearest_neighbours_Å": {"H–O": 0.97, "Se–O": 1.7, "Zn–O": 1.94, "Rb–O": 2.93}, "neighbours": {"Rb": "11 O at 2.93 to 3.71 Å and 4 Zn at 3.47 to 3.66 Å", "Zn1 and Zn2": "4 O at 1.94 to 2.01 Å [ZnO₄, with angles of 101 to 131°]", "H": "1 O at 0.97 Å, facing 1 O at 1.86 Å (O–H···O 169°)", "Se1 and Se2": "3 O at 1.70 to 1.71 Å [SeO₃ trigonal pyramid]", "O1 and O2": "1 Se at 1.70 Å, 1 Zn at 2.00 to 2.01 Å (Se–O–Zn 118 to 119°) and 1 Rb at 3.00 Å", "O3": "1 Se at 1.71 Å, 1 Zn at 1.95 Å (Se–O–Zn 119°) and 1 Rb at 3.60 Å", "O4 and O6": "1 Se at 1.71 Å, 1 Zn at 1.95 Å (Se–O–Zn 120 to 121°) and 2 Rb at 2.93 to 3.09 Å", "O5": "1 Se at 1.71 Å, 1 Zn at 1.95 Å (Se–O–Zn 118°) and 2 Rb at 3.09 and 3.71 Å", "O7": "1 H at 0.97 Å, 2 Zn at 1.94 Å (Zn–O–Zn 145°) and 1 Rb at 3.31 Å"}, "shortest_distances_of_other_pairs_Å": {"Zn–Zn": 3.71, "Rb–Se": 3.89}, "lowest_mixture_of_other_formulas": [{"formula": "Rb2Zn3(SeO3)4", "space_group": "P-1", "share_of_atoms": 0.808, "formation_energy_eV_per_atom": -1.33, "structure_is_by_analogy": true}, {"formula": "Zn(OH)2", "space_group": "P2_12_12_1", "share_of_atoms": 0.192, "formation_energy_eV_per_atom": -1.282, "structure_is_from": "the Materials Project"}], "energy_above_that_mixture_meV_per_atom": -8}, "structure": {"cell": {"a": 4.903, "b": 7.371, "c": 11.818, "alpha": 89.73, "beta": 102.07, "gamma": 108.9}, "sites": [["Rb", "2i", 0.0352, 0.3731, 0.2098], ["Zn", "2i", 0.3007, 0.0069, 0.1434], ["Zn", "2i", 0.4203, 0.7043, 0.5753], ["H", "2i", 0.4074, 0.9714, 0.3478], ["Se", "2i", 0.1429, 0.2557, 0.5966], ["Se", "2i", 0.3701, 0.262, 0.9257], ["O", "2i", 0.1338, 0.0387, 0.8774], ["O", "2i", 0.1974, 0.2956, 0.4604], ["O", "2i", 0.2221, 0.7624, 0.4257], ["O", "2i", 0.3147, 0.4793, 0.6655], ["O", "2i", 0.3097, 0.7533, 0.1022], ["O", "2i", 0.4261, 0.251, 0.0727], ["O", "2i", 0.4703, 0.0871, 0.3065]], "relaxed_in": "r²SCAN", "before_relaxation": {"source": "a calculated one from the Materials Project", "space_group": "P-1", "cell": {"a": 5.029, "b": 7.588, "c": 12.113, "alpha": 90, "beta": 101.97, "gamma": 109.19}, "sites": [["Rb", "2i", 0.034, 0.3779, 0.2089], ["Zn", "2i", 0.2996, 0.0095, 0.1428], ["Zn", "2i", 0.4205, 0.7026, 0.5755], ["H", "2i", 0.4234, 0.9806, 0.3446], ["Se", "2i", 0.1428, 0.2592, 0.5936], ["Se", "2i", 0.3697, 0.2566, 0.9262], ["O", "2i", 0.1283, 0.0382, 0.8772], ["O", "2i", 0.2031, 0.2966, 0.4597], ["O", "2i", 0.2201, 0.7628, 0.4295], ["O", "2i", 0.3141, 0.4798, 0.6639], ["O", "2i", 0.3151, 0.761, 0.102], ["O", "2i", 0.4241, 0.2501, 0.0721], ["O", "2i", 0.4723, 0.0945, 0.3038]]}}, "notes_on_the_results": {"notes": ["Through its 4 O, each Zn shares corners with 1 Zn (Zn–O–Zn 145°) and 3 Se. Through its 3 O, each Se shares corners with 3 Zn. That count leaves out Rb.", "The formation energy is relative to bcc Rb, hcp Zn, H₂ molecules, trigonal Se and O₂ molecules.", "No moments survive from a start with parallel spins.", "The band gap is indirect, from the zone-boundary point k = (0, 0.5, −0.5) to a point near k = (0.39, 0.2, −0.14). The least direct gap lies at a point near k = (−0.26, 0.63, 0.1). Here k is in the reciprocal axes of the conventional cell."]}, "run_times": {"relaxation_and_ground_state": ["The learned potential PET-MAD, first guess at the structure, which DFT may not use (26 atoms): 11 s on 4 vCPUs (Intel Xeon).", "r²SCAN single point, 2 runs (26 atoms): 10 s (24 k-points, spin-polarised) and 18 s (112 k-points) on 16 vCPUs (AMD EPYC).", "r²SCAN relaxation (26 atoms, 24 k-points, 7 steps): 17 s on 16 vCPUs (AMD EPYC).", "r²SCAN single point with band energies, 3 runs (26 atoms, 24 k-points): from 10 s (bands at 30 k-points) to 25 s (bands at 131 k-points) on 16 vCPUs (AMD EPYC), summing to 50 s.", "Together these used 26 vCPU-minutes."]}}